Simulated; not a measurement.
{"formula": "MgZrZn3", "space_group": "Cmcm", "property": "surface energy and work function", "of": {"face": "(0 2 1)", "termination": "half a plane of Zn, with Mg at 0.71 Å beneath it as cut"}, "method": {"name": "r²SCAN on a slab", "program": "dft", "known_error": "In our r²SCAN tests, work functions were 0.2 eV too low on average and up to 0.7 (37 faces of 16 crystals), and five elements' mean surface energies within 21% of measurement; compounds' are untested."}, "notes": ["The surface stress is rough: in our test on one face of a metal, it went from 0.8 to 1.9 N/m with the mesh and the thickness.", "The cut leaves half of one plane on each side, and a face that ends in a whole plane can have very different values.", "The cut breaks 18.9 Mg–Zn (2.82 to 2.88 Å), 18.9 Zr–Zn (2.94 to 2.96 Å), 7.1 Zn–Zn (2.48 to 2.50 Å) and 4.7 Mg–Mg (3.22 Å) bonds per nm², for the two new faces together.", "The slab is bare and stoichiometric. A learned potential (PET-OMat) chose its cut and starting positions, from which r²SCAN relaxed it. A reconstruction may have been missed, and no other thickness was tried."], "structure": {"cell": {"a": 3.186, "b": 25.165, "c": 4.319}, "sites": [["Mg", "4c", 0, 0.2145, 0.25], ["Zr", "4c", 0, 0.9279, 0.25], ["Zn", "4c", 0, 0.3275, 0.25], ["Zn", "4c", 0, 0.5244, 0.25], ["Zn", "4c", 0, 0.6221, 0.25]], "relaxed_in": "r²SCAN", "starting_structure": "a calculated one from the Alexandria database", "slab": {"atoms": 30, "thickness_A": 12.3, "surface_cell": {"a": 3.19, "b": 13.4, "gamma": 96.8}}}, "values": {"surface_energy_J_per_m2": 1.54, "work_function_eV": 3.84, "tensile_surface_stress_averaged_over_directions_N_per_m": 0.9, "outer_atoms_move_out_from_slab_middle_A": {"Zn": -0.15}}, "ground_state": {"method": "r²SCAN", "program": "dft", "energy_above_hull_meV_per_atom": 44, "magnetic_order": "none"}, "notes_on_the_results": {"notes": ["Another cut of this face gives 1.55 J/m²."]}, "run_times": {"this_property": ["The learned potential PET-OMat, first guess at the structure, which DFT may not use (10 atoms): 8 s on 4 vCPUs (AMD EPYC).", "The learned potential PET-OMat, screening and relaxations of candidate slabs, 3 runs (at most 112 atoms): from 38 s (1 face) to 5.3 min (14 faces) on 16 vCPUs (AMD EPYC), summing to 7.2 min.", "r²SCAN relaxation in a fixed cell, 4 runs (cell with vacuum): from 13 s (10 atoms, 108 k-points, 4 steps) to 86 s (30 atoms, 36 k-points, 5 steps) on 16 vCPUs (Intel Xeon), summing to 3.6 min.", "r²SCAN single point (10 atoms, 221 k-points, cell with vacuum): 37 s on 4 vCPUs (Intel Xeon).", "r²SCAN single point, 6 runs: from 22 s (10 atoms, 1,360 k-points) to 2.3 min (30 atoms, 85 k-points, cell with vacuum) on 16 vCPUs (Intel Xeon), summing to 6.0 min.", "Together these used 4.5 vCPU-hours.", "These runs were for 4 cuts of its faces together."]}}